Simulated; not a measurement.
{"series": "Reduction of M(IV) with 1 × chloride, at a net charge of −1, to M(II), with a proton for each electron", "what_changes": "the element M", "about": "These values are gathered from the members' own records, and the series may have further members that aren't given here. A pair of members is compared in the methods that have both. The methods disagree on it if two put it in opposite orders, each by more than any stated margin, and it's otherwise too close to tell if one is within that margin. Signs are counted likewise. A percentage is null where the mean size is within the margin. Agreement between methods doesn't show that they're right.", "quantities": [{"quantity": "standard potential against the hydrogen electrode, in V, with no outer waters", "methods_and_checks": ["Single points in def2-TZVPD and SMD water, with any CCSD(T) in a local approximation (DLPNO) and near its basis limit, on B3LYP-D4's structures and vibrations of the lowest forms that a learned potential proposed, at 25 °C. Each species' form was chosen by ωB97M-V, allowing for outer waters, and so needn't be its lowest without them, or in another method. Against 76 potentials that were measured, or follow from measured constants, ωB97M-V's values with no outer waters were 0.47 V off on average (83% of their mean size), with a mean error of +0.43. The other methods' average misses were: PBE0-D3(BJ) 0.36, r²SCAN-D4 0.27, LC-ωPBE-D3(BJ) 0.44, CCSD(T) 0.29 (on 12). Between like-charged cases that differ only in the ion or the ligand, the 104 changes were off by 29% of their measured mean size, and 99% of the 83 of 0.2 V or more had the right sign. Within one oxidation state, the 46 changes were off by 18% of their measured mean size, and 100% of the 35 of 0.2 V or more had the right sign. The check of ωB97M-V, whose marks were 0.3 V, 50% and 85%, was missed."], "members": [{"member": "Ge", "note": "[GeCl(OH)₄]⁻ + 2 H⁺ + 2 e⁻ ⇌ [GeCl(OH)₂]⁻ + 2 H₂O.", "ωB97M-V": -0.12, "PBE0-D3(BJ)": -0.11, "r²SCAN-D4": -0.23, "LC-ωPBE-D3(BJ)": -0.21, "CCSD(T)": -0.06}, {"member": "Sn", "note": "[SnCl(OH)₄(H₂O)]⁻ + 2 H⁺ + 2 e⁻ ⇌ [SnCl(OH)₂]⁻ + 3 H₂O.", "ωB97M-V": 0.31, "PBE0-D3(BJ)": 0.39, "r²SCAN-D4": 0.22, "LC-ωPBE-D3(BJ)": 0.25, "CCSD(T)": 0.3}, {"member": "Pt", "note": "[PtCl(OH)₄(H₂O)]⁻ + 2 H⁺ + 2 e⁻ ⇌ [PtCl(OH)₂(H₂O)]⁻ + 2 H₂O.", "ωB97M-V": 1.07, "PBE0-D3(BJ)": 1.02, "r²SCAN-D4": 0.76, "LC-ωPBE-D3(BJ)": 1.05, "CCSD(T)": 1.04}], "agreement": {"margin": 0.05, "all methods": {"on_each_member's_sign": {"agree": 3, "disagree": 0}, "on_each_pair's_order": {"agree": 3, "disagree": 0}}, "PBE0-D3(BJ) against ωB97M-V": {"on_each_member's_sign": {"agree": 3, "disagree": 0}, "on_each_pair's_order": {"agree": 3, "disagree": 0}, "mean_difference": 0.0133, "mean_absolute_difference_as_percent_of_the_mean_size": 9.3, "mean_absolute_difference_in_changes_between_members_as_percent_of_their_mean_size": 10.9}, "r²SCAN-D4 against ωB97M-V": {"on_each_member's_sign": {"agree": 3, "disagree": 0}, "on_each_pair's_order": {"agree": 3, "disagree": 0}, "mean_difference": -0.17, "mean_absolute_difference_as_percent_of_the_mean_size": 34.0, "mean_absolute_difference_in_changes_between_members_as_percent_of_their_mean_size": 18.5}, "LC-ωPBE-D3(BJ) against ωB97M-V": {"on_each_member's_sign": {"agree": 3, "disagree": 0}, "on_each_pair's_order": {"agree": 3, "disagree": 0}, "mean_difference": -0.0567, "mean_absolute_difference_as_percent_of_the_mean_size": 11.3, "mean_absolute_difference_in_changes_between_members_as_percent_of_their_mean_size": 5.9}, "CCSD(T) against ωB97M-V": {"on_each_member's_sign": {"agree": 3, "disagree": 0}, "on_each_pair's_order": {"agree": 3, "disagree": 0}, "mean_difference": 0.00667, "mean_absolute_difference_as_percent_of_the_mean_size": 6.7, "mean_absolute_difference_in_changes_between_members_as_percent_of_their_mean_size": 7.6}}}, {"quantity": "standard potential against the hydrogen electrode, in V, with 12 outer waters", "methods_and_checks": ["Single points in def2-TZVPD and SMD water, with any CCSD(T) in a local approximation (DLPNO) and near its basis limit, on B3LYP-D4's structures and vibrations of the lowest forms that a learned potential proposed, at 25 °C. Any CCSD(T) has ωB97M-V's outer waters. All methods share their arrangements, which scatter by about 6 kJ/mol a solute, so small differences between members may be chance. Against 76 potentials that were measured, or follow from measured constants, ωB97M-V's values with 12 outer waters were 0.20 V off on average (34% of their mean size), with a mean error of +0.12. The other methods' average misses were: PBE0-D3(BJ) 0.19, r²SCAN-D4 0.31, CCSD(T) 0.08 (on 12). Between like-charged cases that differ only in the ion or the ligand, the 104 changes were off by 35% of their measured mean size, and 96% of the 83 of 0.2 V or more had the right sign. Within one oxidation state, the 46 changes were off by 14% of their measured mean size, and 100% of the 35 of 0.2 V or more had the right sign. The check of ωB97M-V, whose marks were 0.3 V, 50% and 85%, was passed."], "members": [{"member": "Sn", "note": "[SnCl(OH)₄(H₂O)]⁻ + 2 H⁺ + 2 e⁻ ⇌ [SnCl(OH)₂]⁻ + 3 H₂O.", "ωB97M-V": 0.09, "PBE0-D3(BJ)": 0.21, "r²SCAN-D4": 0.04, "CCSD(T)": 0.07}, {"member": "Pt", "note": "[PtCl(OH)₄(H₂O)]⁻ + 2 H⁺ + 2 e⁻ ⇌ [PtCl(OH)₂(H₂O)]⁻ + 2 H₂O.", "ωB97M-V": 0.98, "PBE0-D3(BJ)": 0.99, "r²SCAN-D4": 0.7, "CCSD(T)": 0.96}], "agreement": {"margin": 0.05, "all methods": {"on_each_member's_sign": {"agree": 1, "disagree": 0, "too_close_to_tell": 1}, "on_each_pair's_order": {"agree": 1, "disagree": 0}}, "PBE0-D3(BJ) against ωB97M-V": {"on_each_member's_sign": {"agree": 2, "disagree": 0}, "on_each_pair's_order": {"agree": 1, "disagree": 0}, "mean_difference": 0.065, "mean_absolute_difference_as_percent_of_the_mean_size": 12.1, "mean_absolute_difference_in_changes_between_members_as_percent_of_their_mean_size": 12.4}, "r²SCAN-D4 against ωB97M-V": {"on_each_member's_sign": {"agree": 1, "disagree": 0, "too_close_to_tell": 1}, "on_each_pair's_order": {"agree": 1, "disagree": 0}, "mean_difference": -0.165, "mean_absolute_difference_as_percent_of_the_mean_size": 30.8, "mean_absolute_difference_in_changes_between_members_as_percent_of_their_mean_size": 25.8}, "CCSD(T) against ωB97M-V": {"on_each_member's_sign": {"agree": 2, "disagree": 0}, "on_each_pair's_order": {"agree": 1, "disagree": 0}, "mean_difference": -0.02, "mean_absolute_difference_as_percent_of_the_mean_size": 3.7, "mean_absolute_difference_in_changes_between_members_as_percent_of_their_mean_size": 0.0}}}]}